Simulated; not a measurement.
{"formula": "Ni3PdCu", "space_group": "C2/m", "property": "magnetic ground state among collinear orders", "method": {"name": "r²SCAN", "program": "dft", "known_error": "On metals of V to Ni other than oxides and halides in our tests, it told rightly whether a magnet has a net moment or is an antiferromagnet in 82 of 96, made strong magnets' net moments 14% too large on average, and gave moments to 13 of 22 that have no magnetic order. Its competing phases and elements may have used any of our builds. Put on one zero, their energies agreed within 0.13 meV per atom in nine of ten, but about one magnetic run in fifty ended in another state."}, "notes": ["The moments are spins alone, and a site's is that within a sphere whose radius is about 0.4 of its atom's shortest bond.", "A label such as Ni1 counts that element's sites, in the structure's order.", "Moments that are too large can reverse the polarisation's sign, as they do in iron.", "In our tests r²SCAN made most magnetic metals' net moments too large, a few by over half. A weak moment can be several times too large, and even a large one may not be real."], "caution": "Some of these results are doubtful; see the notes after them.", "structure": {"cell": {"a": 13.141, "b": 3.52, "c": 5.152, "beta": 101.3}, "sites": [["Ni", "4i", 0.1028, 0, 0.0506], ["Ni", "4i", 0.295, 0, 0.139], ["Ni", "4i", 0.2993, 0, 0.6626], ["Pd", "4i", 0.1041, 0, 0.5515], ["Cu", "4i", 0.4992, 0, 0.2359]], "relaxed_in": "r²SCAN", "starting_structure": "a calculated one from the Alexandria database"}, "values": {"magnetic_order": "ferromagnetic", "kind_of_order_is_decided_in_this_method": true, "net_moment_μB_per_formula_unit": 2.35, "magnetisation_T": 0.47, "site_moments_μB": {"Ni1": 0.72, "Ni2": 0.84, "Ni3": 0.85, "Pd": 0.17}, "spin_polarisation_at_fermi_level_percent": -69, "list_of_orders": [{"order": "parallel spins", "energy_meV_per_magnetic_atom": 0}, {"order": "spins opposed in none of the Ni2–Ni2 pairs at 2.43 Å, none of the Ni3–Ni3 pairs at 2.59 Å and all of the Ni1–Ni1 pairs at 2.65 Å", "energy_meV_per_magnetic_atom": 8.7}, {"order": "spins opposed in none of the Ni2–Ni2 pairs at 2.43 Å, all of the Ni3–Ni3 pairs at 2.59 Å and none of the Ni1–Ni1 pairs at 2.65 Å", "energy_meV_per_magnetic_atom": 41}, {"order": "spins opposed in all of the Ni2–Ni2 pairs at 2.43 Å, none of the Ni3–Ni3 pairs at 2.59 Å and none of the Ni1–Ni1 pairs at 2.65 Å (0.4 to 0.8 μB on Ni)", "energy_meV_per_magnetic_atom": 67}]}, "ground_state": {"method": "r²SCAN", "program": "dft", "energy_above_hull_meV_per_atom": 81}, "notes_on_the_results": {"notes": ["By their coarse meshes of k-points, the list's energies can be several meV off.", "The polarisation is averaged over about 0.1 eV, and is negative since it favours the minority spin.", "This is the lowest state found from 34 collinear starts. The list's distances and energies, per Ni, are from rougher runs with fewer k-points, on the structure relaxed from parallel spins. With the two compared states relaxed and with the full k-points, the best other state lies 7.4 meV per Ni higher. The list leaves out further states, from +50 up."]}}